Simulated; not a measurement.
{"formula": "Mg14GaSn", "space_group": "P4/mmm", "property": "relaxed structure and formation energy", "method": {"name": "r²SCAN", "program": "dft", "known_error": "On alloys and other crystals with few anions or none in our tests, it missed measured formation enthalpies by 0.05 eV per atom and volumes by 1.5% on average. Its competing phases and elements may have used any of our builds. Put on one zero, their energies agreed within 0.13 meV per atom in nine of ten, but about one magnetic run in fifty ended in another state."}, "notes": ["A learned potential took the relaxation's first steps, and DFT finished it. No distortion of lower symmetry was looked for, except any that an order of spins or orbitals brings, so the crystal may be unstable against one.", "The values with spin–orbit coupling rest on a further run, with no atom moved. All the others leave it out.", "The hull is built from a list of measured and predicted phases of these elements, in the same method. Most of those were relaxed by a learned potential and then loosely by DFT, which in a few left the potential's cell as it was.", "The states at the Fermi level are averaged over about 0.1 eV.", "A label such as Mg1 counts that element's sites, in the structure's order.", "The formation energy is relative to hcp Mg, α-Ga and grey Sn.", "r²SCAN puts grey tin, the reference for Sn, about 0.1 eV per atom too far below white tin, the metal (against the real difference in Mehl et al., arXiv:2010.07168). So a metal's formation energy can be about 0.1 eV too high for each Sn atom, as our fit to measured intermetallics also finds, with a wide scatter. That changes its energy above the hull only where elemental Sn is a competing phase."], "caution": "Some of these results are doubtful; see the notes after them.", "structure": {"cell": {"a": 6.262, "c": 8.963}, "sites": [["Mg", "1a", 0, 0, 0], ["Mg", "1c", 0.5, 0.5, 0], ["Mg", "2e", 0, 0.5, 0.5], ["Mg", "2f", 0, 0.5, 0], ["Mg", "8r", 0.2466, 0.2466, 0.2572], ["Ga", "1b", 0, 0, 0.5], ["Sn", "1d", 0.5, 0.5, 0.5]], "relaxed_in": "r²SCAN", "before_relaxation": {"source": "a calculated one from the Alexandria database", "space_group": "P4/mmm", "cell": {"a": 6.336, "c": 8.97}, "sites": [["Mg", "1a", 0, 0, 0], ["Mg", "1c", 0.5, 0.5, 0], ["Mg", "2e", 0, 0.5, 0.5], ["Mg", "2f", 0, 0.5, 0], ["Mg", "8r", 0.2461, 0.2461, 0.2535], ["Ga", "1b", 0, 0, 0.5], ["Sn", "1d", 0.5, 0.5, 0.5]]}}, "values": {"formation_energy_eV_per_atom": -0.036, "energy_above_hull_meV_per_atom": 44, "cohesive_energy_eV_per_atom": 1.91, "band_gap_eV": 0.0, "states_at_fermi_level_per_eV_per_atom": 0.34, "unenhanced_sommerfeld_coefficient_mJ_per_K2_per_mol_of_atoms": 0.8, "density_g_per_cm3": 2.5, "volume_Å3_per_atom": 21.97, "magnetic_order": "none", "formation_energy_with_spin_orbit_eV_per_atom": -0.035, "band_gap_with_spin_orbit_eV": 0.0, "states_at_fermi_level_with_spin_orbit_per_eV_per_atom": 0.34, "dimensions_of_bonding": 3, "is_polar": false, "nearest_neighbours_Å": {"Mg–Ga": 3.08, "Mg–Mg": 3.09, "Mg–Sn": 3.13}, "neighbours": {"Mg1 and Mg4": "12 Mg at 3.13 to 3.20 Å [cuboctahedron]", "Mg2": "12 Mg (4 at 3.13 and 8 at 3.22 Å) [cuboctahedron]", "Mg3": "8 Mg at 3.10 Å, 2 Ga at 3.13 Å and 2 Sn at 3.13 Å [cuboctahedron]", "Mg5": "1 Ga at 3.08 Å, 10 Mg at 3.09 to 3.22 Å and 1 Sn at 3.13 Å [cuboctahedron]", "Ga": "12 Mg (8 at 3.08 and 4 at 3.13 Å) [cuboctahedron]", "Sn": "12 Mg at 3.13 Å [cuboctahedron]"}, "lowest_mixture_of_other_formulas": [{"formula": "Mg", "share_of_atoms": 0.594}, {"formula": "Mg5Ga2", "space_group": "Ibam", "share_of_atoms": 0.219, "formation_energy_eV_per_atom": -0.142, "structure_is_from": "the Materials Project"}, {"formula": "Mg2Sn", "space_group": "Fm-3m", "share_of_atoms": 0.188, "formation_energy_eV_per_atom": -0.26, "structure_is_from": "the Materials Project"}], "energy_above_that_mixture_meV_per_atom": 44}, "notes_on_the_results": {"notes": ["Another structure of this formula, one from the Materials Project in space group P-6m2, lies 2 meV per atom above the crystal, which counts as a tie, and has nearly the same volume.", "No moments survive from a start with parallel spins."]}, "run_times": {"relaxation_and_ground_state": ["The learned potential PET-MAD, first guess at the structure, which DFT may not use (16 atoms): 14 s on 4 vCPUs (AMD EPYC).", "r²SCAN single point, 3 runs (16 atoms): from 10 s (96 k-points, light settings) to 20 s (96 k-points, spin-polarised, light settings) on 4 vCPUs (AMD EPYC), summing to 46 s.", "r²SCAN relaxation, 2 runs (16 atoms): 11 s (108 k-points, 6 steps) and 18 s (640 k-points, 3 steps) on 16 vCPUs (AMD EPYC).", "r²SCAN single point with band energies (16 atoms, 150 k-points, bands at 72 k-points): 11 s on 16 vCPUs (AMD EPYC).", "r²SCAN single point with density of states (16 atoms, 64 k-points, 512-point k-mesh for the density of states): 11 s on 16 vCPUs (AMD EPYC).", "r²SCAN+SOC single point with density of states (16 atoms, 64 k-points, 512-point k-mesh for the density of states): 24 s on 16 vCPUs (AMD EPYC).", "Together these used 24 vCPU-minutes."]}}